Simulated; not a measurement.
{"formula": "SrLaMg2Co", "space_group": "P4/mmm", "property": "magnetic moments under pressure", "method": {"name": "r²SCAN, from cells of slightly less and more volume with the shape and atoms relaxed, at 0 K", "program": "dft", "known_error": "In our tests of r²SCAN on three strongly magnetic metals, the net moment's fall with pressure was within 12% of the measured one in two of them, but three times too small in YFe₂, and in 29 crystals whose d ln m/d ln V was 1 or more, another meta-GGA found no magnetic order in half, and typically differed by a factor of two in the rest."}, "notes": ["The remaining notes are on the crystal's structure and ground state.", "r²SCAN puts the magnetic metals Cr, Fe and Co too low in energy beside many of their compounds, so one that has been made can seem unstable, most of all where that element is among its competing phases.", "r²SCAN can give a metal moments that are too large, or that the real one lacks, and can choose the wrong order."], "values": {"log_moment_slope_with_log_volume": 3.02, "hydrostatic_bulk_modulus_GPa": 33.0}, "structure": {"cell": {"a": 5.33, "c": 4.984}, "sites": [["Sr", "1a", 0, 0, 0], ["La", "1c", 0.5, 0.5, 0], ["Mg", "2e", 0, 0.5, 0.5], ["Co", "1d", 0.5, 0.5, 0.5]], "relaxed_in": "r²SCAN", "starting_structure": "a calculated one from the Alexandria database"}, "ground_state": {"method": "r²SCAN", "program": "dft", "energy_above_hull_meV_per_atom": 98, "magnetic_order": "antiferromagnetic"}, "notes_on_the_results": {"notes": ["With 2% less and more volume (steps of 0.02 in ln V), and the shape and atoms relaxed, in the same magnetic order, the pressure changes by +0.68 and −0.64 GPa, which is a bulk modulus of 33.0 GPa. Each 1% of volume changes a by 0.41% and c by 0.19%.", "The integral of the spin density's size, which is 0.25 μB per atom, changes by −6.37% when squeezed and by +5.71% when stretched, so d ln m/d ln V is 3.02."]}, "run_times": {"this_property": ["r²SCAN relaxation in a fixed cell, 5 runs (10 atoms, 7×7×7 k-mesh, spin-polarised, 1 step): 12 to 34 s each on 16 vCPUs, summing to 1.8 min."]}}